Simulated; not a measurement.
{"formula": "CsIn2NpBr6", "space_group": "R3", "property": "band gap", "method": {"name": "HSE06, without phonons or spin–orbit coupling", "program": "dft", "known_error": "We have no test on such magnets, and in our tests on four magnetic dioxides of actinides HSE06 missed the measured gap by 0.3 eV on average."}, "notes": ["The least direct gap is taken within one spin.", "Spin–orbit coupling, which is left out, splits a partly filled f shell, and may change this gap markedly.", "Coordinates of k are in the reciprocal axes of the conventional cell.", "The remaining notes are on the crystal's structure and ground state.", "A partly filled 5f shell has several states in r²SCAN, and a calculation can end in one that is up to 0.1 eV per atom above the lowest, with another gap and another ranking of the magnetic orders.", "The ground state's moments on neptunium are the spins alone, without the orbital moments that spin–orbit coupling brings. The real moments on neptunium, and their order, may be quite different, or they may vanish.", "r²SCAN puts the filled 5f levels of neptunium too high and the empty ones too low, so the real gap may be much wider than r²SCAN's, as it was by 1.5 to 2 eV in our tests of three dioxides.", "r²SCAN+rVV10 can choose the wrong magnetic order, or give one to a crystal that really has none."], "caution": "The crystal's structure or ground state is in some doubt; see the notes after the results.", "structure": {"cell": {"a": 8.374, "c": 19.125}, "sites": [["Cs", "3a", 0, 0, 0], ["In", "3a", 0, 0, 0.2379], ["In", "3a", 0, 0, 0.7628], ["Np", "3a", 0, 0, 0.5432], ["Br", "9b", 0.0717, 0.3443, 0.1341], ["Br", "9b", 0.1024, 0.7151, 0.3134]], "relaxed_in": "r²SCAN+rVV10", "starting_structure": "a calculated one from the Alexandria database"}, "values": {"band_gap_eV": 3.48, "gap_type": "indirect", "valence_top_at": "Γ", "conduction_bottom_at": "zone-boundary point k = (0, 0.5, 1)", "least_direct_gap_eV": 3.63, "least_direct_gap_at": "Γ", "band_gap_with_spin_orbit_eV": null}, "ground_state": {"method": "r²SCAN+rVV10", "program": "dft", "energy_above_hull_meV_per_atom": 80, "band_gap_eV": 1.92, "band_gap_with_spin_orbit_eV": 1.86, "magnetic_order": "ferromagnetic", "kind_of_order_is_decided_in_this_method": false}, "notes_on_the_results": {"notes": ["Both edges belong to the majority spin.", "HSE06 with spin–orbit coupling isn't set up here for magnets. The change that the coupling makes in r²SCAN+rVV10 would leave a gap of 3.42 eV, but what it does to this partly filled shell there needn't hold in HSE06.", "The remaining notes are on the crystal's structure and ground state.", "The crystal's relaxation moved far from the starting structure.", "The magnetic order is undecided, since the lowest states are too close to rank with confidence. The spins lie 8.0 Å or more apart and hardly couple, so they would be paramagnetic at all but the lowest temperatures."]}, "run_times": {"this_property": ["HSE06 single point with band energies, 2 runs (10 atoms, 3×3×3 k-mesh, bands at 3 k-points, spin-polarised): 3.3 to 3.4 min each on 16 vCPUs (Intel Xeon).", "PBEsol+U single point, 3 runs (10 atoms, 9 k-points, spin-polarised): 6 to 30 s each on 4 vCPUs (AMD EPYC), summing to 51 s.", "PBEsol+U search for the lowest filling of the orbitals (10 atoms, 9 k-points, spin-polarised, light settings): 21 s on 4 vCPUs (AMD EPYC).", "Together these used 1.9 vCPU-hours."]}}